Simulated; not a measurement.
{"fragment": "Ti(HI)N", "formula": "TiHNI", "face": "TiN(100)", "about": "Part of a network of reactions for the thermal atomic layer deposition of TiN on itself. The slab was cut from the crystal at rev-vdW-DF2's lattice (a = 4.230 Å), and is 6.4 Å thick, with its lowest 50% of atoms held and N and Ti outermost. In rev-vdW-DF2 it had the lowest surface energy of 6 endings with the film's own formula, of 6 low-index faces that aren't polar, each in its smallest cell. In rev-vdW-DF2's tests of this slab with Cl, CO and an adatom, a finer k-mesh than the energies' moved an energy of adsorption by up to 0.03 eV (1.4%), a wider cell (where the site was the same) by 0.010 eV (0.5%), and more held layers by 0.12 eV (6.2%), where the percentages are of those energies' mean size. Its low work function can bring the program's warning of density in the vacuum, but 7.5 Å more vacuum moved the energies of NH₃, NH₂ and Br by under 0.001 eV (0.1% of their binding). Vibrations are taken on a rigid slab, so by the reduced mass the stretch of a bond to one of its N, other than H's, can be a quarter or more too low.", "method": "Plane-wave PAW DFT. rev-vdW-DF2 made the structures and vibrations, from starts that learned potentials proposed, and r²SCAN+rVV10, optB88-vdW and RPBE are single points on those structures. optB88-vdW is close kin to rev-vdW-DF2, so their agreement shows little, and RPBE has no dispersion, so it binds large fragments too weakly. A star marks what is adsorbed. Each fragment is alone in its cell on a clean face, where a film that grows is crowded and rough. Energies are electronic, with no zero-point energy unless they say so. The slab is Ti48N48, with its lowest 48 atoms held, in a cell of 1.07 nm² by 25 Å, with a dipole correction. Its k-mesh is 2×2 shifted for structures and 3×3 for energies, which are extrapolated from a Gaussian smearing of 0.2 eV. Each energy had a search for lower electronic states. rev-vdW-DF2's also tested for a magnet, and the other methods have spin only where it found one. Free molecules and solids were relaxed in rev-vdW-DF2 too, in cells and meshes of their own, and each method has one cutoff for them and the slab. Atoms count as bonded within 1.22 times the sum of their covalent radii plus 0.1 Å, and hollows of different stacking aren't told apart. Wavenumbers are with the slab held still, so by the reduced mass the stretch of a bond to one of its atoms is too low, by up to about half where that atom is much the lighter.", "search": "The learned potential PET-MAD relaxed 112 starts, which were made by docking it at random sites. It then tried 64 changes to the lowest. Another learned potential relaxed 144 more starts. DFT relaxed 5 of the proposed structures.", "known_errors": ["Against 9 binding energies of H, O and small molecules on Ru, Rh and Ir, derived from measurements, the mean absolute error was 0.33 eV (29% of the mean size) in rev-vdW-DF2, 0.49 (43%) in r²SCAN+rVV10, 0.33 (29%) in optB88-vdW and 0.29 (25%) in RPBE. In rev-vdW-DF2, all of them were too strong. RPBE's error is mostly that of NH₃ and two alkanes, which it binds too weakly or not at all. In rev-vdW-DF2, 7 differences between them of over 0.2 eV (0.61 on average) were 25% off, and 100% had the right sign. So rev-vdW-DF2 missed our pass mark (0.2 eV and 25%, with differences under 50% off and 85% right in sign). Trends between faces are barely tested. No measured case had a halogen, a precursor or a large ligand, or was on Mo or a compound.", "In all 26 whole reactions that were checked against tabulated enthalpies (of metal halides, carbonyls and RuO₄), all four methods put the way from the gaseous precursor to the film too far uphill, by a mean 1.6 to 1.9 eV a molecule (47% to 57% of the mean size). Their spread doesn't show this error, and how it's shared among the steps is unknown.", "A random 75 early fragments were searched again, about three times as hard and from another seed. In rev-vdW-DF2 that found a state over 0.1 eV lower (3% of a mean formation energy) in 6 of them, by at most 0.8 eV. The larger ones among them had had about 50 to 65 starts on PET-MAD, where later ones have 112."], "first_starts_that_became_something_else_on_PET-MAD": {"TiNI* + H*": 78, "TiHNI*": 3, "Ti(NH)I*": 2}, "formation_energy_eV": {"reaction": "Ti(solid) + HI(g) + NH3(g) → Ti(HI)N* + 1.5 H2(g)", "rev-vdW-DF2": 0.27, "r²SCAN+rVV10": 0.22, "optB88-vdW": 0.01, "RPBE": 1.05, "range": "1.04 eV, 268% of their mean size (0.26 eV without RPBE)", "signs": "too near zero to tell"}, "in_rev-vdW-DF2": {"bonded": "Ti to 1 N and 4 Ti; N to 1 Ti", "bonds_to_the_slab_Å": {"Ti1–N(s)": [1.96], "Ti1–Ti(s)": [2.75, 2.91, 3.16, 3.19], "N4–Ti(s)": [1.88]}, "own_bonds_Å": {"Ti1–I2": 2.76, "I2–H3": 1.77, "Ti1–N4": 1.74}, "bader_charge_e": -0.24, "bader_charges_e": {"Ti1": 1.27, "I2": -0.17, "H3": -0.14, "N4": -1.19}, "work_function_eV": {"clean": 3.17, "with_it": 3.74}, "d_band_centre_of_the_bonded_atoms_when_clean_eV": 0.79, "largest_move_of_a_slab_atom_Å": 0.35, "wavenumbers_cm-1": "18 34 65 164 191 220 265 312 386 566 805 1396", "poses_and_their_eV_above_it_on_the_structures_mesh": [["Ti to 1 N and 4 Ti; N to 1 Ti", 0.0], ["Ti to 1 N and 4 Ti; N to 1 Ti", 0.1], ["Ti to 1 N and 4 Ti; N to 1 Ti", 0.24]], "structure_Å": "Ti1 0.00 0.00 2.00; I2 2.06 1.23 3.36; H3 1.91 1.50 5.11; N4 0.15 -1.73 2.04; Ti(s) -2.36 -0.34 -0.12; Ti(s) -0.64 2.23 -0.14; Ti(s) 1.96 0.52 -0.08; Ti(s) 0.23 -2.06 0.19; N(s) -0.19 0.10 0.05"}, "run_times": ["a search for a fragment's poses with the learned potential PET-MAD (100 atoms): 443 s on 16 vCPUs (AMD EPYC).", "relaxations with a learned potential, and not DFT (100 atoms): 22 s on one shared H100.", "rev-vdW-DF2 relaxation of a slab, 6 runs (96 to 100 atoms): 72 to 429 s each on 16 vCPUs (AMD EPYC, Intel Xeon).", "rev-vdW-DF2 single point on a slab, with a search for lower electronic states, 3 runs (96 to 100 atoms): 53 to 846 s each on 16 vCPUs (AMD EPYC, Intel Xeon).", "r²SCAN+rVV10 single point on a slab, with a search for lower electronic states, 2 runs (96 to 100 atoms): 141 to 166 s each on 16 vCPUs (AMD EPYC).", "optB88-vdW single point on a slab, with a search for lower electronic states, 2 runs (96 to 100 atoms): 53 to 82 s each on 16 vCPUs (AMD EPYC).", "RPBE single point on a slab, with a search for lower electronic states, 2 runs (96 to 100 atoms): 60 to 125 s each on 16 vCPUs (Intel Xeon).", "rev-vdW-DF2 force constants of an adsorbate by finite differences in the DFT code (100 atoms): 1,129 s on 16 vCPUs (Intel Xeon)."]}